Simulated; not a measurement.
{"formula": "Sr2YMnO5", "space_group": "Cmc2_1", "property": "band gap", "method": {"name": "HSE06, without phonons or spin–orbit coupling", "program": "dft", "known_error": "In our tests on 44 magnetic insulators of 3d metals, HSE06 missed the measured gap, mostly an edge of absorption, by 0.7 eV on average, and was usually too wide."}, "notes": ["Whether the gap is direct is judged in the zone of the magnetic cell, which is twice as large as the crystal's primitive cell and folds its bands.", "Excitations within a partly filled d shell can absorb light far below this gap.", "The remaining notes are on the crystal's structure and ground state.", "r²SCAN+U can choose the wrong magnetic order, or give one to a crystal that really has none."], "structure": {"cell": {"a": 3.452, "b": 13.289, "c": 11.279}, "sites": [["Sr", "4a", 0, 0.0896, 0], ["Sr", "4a", 0, 0.149, 0.3767], ["Y", "4a", 0, 0.2107, 0.657], ["Mn", "4a", 0, 0.4782, 0.2365], ["O", "4a", 0, 0.0456, 0.6462], ["O", "4a", 0, 0.2726, 0.0252], ["O", "4a", 0, 0.3322, 0.2823], ["O", "4a", 0, 0.3789, 0.6951], ["O", "4a", 0, 0.4858, 0.9006]], "relaxed_in": "r²SCAN+U (U = 1.7 eV on Mn)", "starting_structure": "a calculated one from the Alexandria database"}, "values": {"band_gap_eV": 3.2, "gap_type": "indirect", "least_direct_gap_eV": 3.24, "sizes_of_the_largest_moments_within_atomic_spheres_μB": {"Mn": 3.25}}, "ground_state": {"method": "r²SCAN+U", "program": "dft", "energy_above_hull_meV_per_atom": 92, "band_gap_eV": 1.86, "magnetic_order": "antiferromagnetic"}, "run_times": {"this_property": ["HSE06 single point with band energies (36 atoms, 12 k-points, bands at 6 k-points, spin-polarised): 77 s on 16 vCPUs (AMD EPYC)."]}}